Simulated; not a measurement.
{"material": "amorphous Hf₀.₈La₀.₂O₁.₉ on In₂AsP", "family": "amorphous insulators on silicon, germanium and other cubic channels", "design": {"channel": "In2AsP", "host": "Hf", "guest": "La", "share": 0.2, "nitrogen": 0}, "what": "one periodic stack of amorphous Hf₀.₈La₀.₂O₁.₉ and In₂AsP(001), with two interfaces", "formula": "Hf40In48La10As20O107P20", "method": "A stack is periodic, with two abrupt interfaces on In₂AsP(001), and has no native oxide, interlayer, hydrogen or fixed charge. Both of the channel's faces end in In. The insulator has just enough extra anions to take the electrons of the faces' cut bonds. The channel is an unstrained, ordered cell of eight atoms, and not a random alloy. The insulator was melted and quenched between the faces by the learned potential PET-MAD, with every mass set to 25 u, under restraints that keep the channel whole, its back bonds free of anions, the anions apart and the film unpolarised. Then r²SCAN relaxed it for up to about eight steps at one k-point, with the channel's inner planes held, and lined up the two sides by the potentials at their atoms. The insulator's edges are medians over 6 cells of the glass alone, which PET-MAD quenched and r²SCAN relaxed. They are from PBE0 with 1/ε∞ of exact exchange, in one snapshot of PET-MAD's zero-point and 300 K vibrations. The channel's edges are HSE06's at r²SCAN's lattice, with the valence edge raised as spin–orbit coupling raises r²SCAN's. The code is our DFT code, but for the channel's lattice and spin–orbit shift and the glass's ε∞, which are VASP's.", "check_against_measurements": {"summary": "This method failed its check, against internal photoemission from one group on 12 channels and photoemission from seven groups on silicon. Between channels, a change in the insulator's conduction edge over the channel's valence edge was 0.68 eV off (root mean square), where 0.5 was allowed and predicting no change gives 0.70. A change of insulator was 0.69 eV off for electrons, against 0.64, and 0.87 for holes, against 0.92. Without silica, both were about twice as far off as predicting no change. Against internal photoemission, the conduction edges of insulators other than silica lay 0.5 eV too low on silicon, on average, and 0.5 eV too high on germanium. Barriers for holes were 0.7 eV too high on average, and Al₂O₃'s and HfO₂'s on silicon 0.9 to 2.3 eV too high. Nine of the alloy channels weren't compared, SiGe among them. The channel's gap, which the barrier for electrons subtracts, is unchecked, as are the density, the permittivity and the bonds.", "properties": {}}, "caveats": ["The potential feels no long-range field, and it sets where the ions near the interface end up, and so the interface's dipole. Melting eight pairs again in r²SCAN moved their mean barriers by up to 0.7 eV, and the standard errors leave that out.", "A stack has a gap if r²SCAN gives it over 0.3 eV at its one k-point. The others are averaged in, and the mean is unsound if they are the majority.", "By our own rule, a cell is partly crystallised if its cations' strongest Bragg peak is over half a perfect crystal's. Glassy ones have 0.15 to 0.4 of it, and some lie between.", "The hybrid's gaps of these glasses can miss those of real films by about 2 eV either way. Silica's is 9.9 eV against a measured 8.9 (Afanas'ev and Stesmans, 2000)."], "this_stack": {"electron_barrier_ev": 2.95, "hole_barrier_ev": 2.528, "r2scan_gap_at_one_k_point_ev": 1.502}, "mean_of_all_stacks": {"electron_barrier_ev": 3.024, "hole_barrier_ev": 2.449, "percent_with_a_gap": 100.0}, "partly_crystallised": false, "strongest_bragg_peak_of_the_cations": 0.173, "mean_atom_of_the_channel_faces": {"bonds_to_insulator_anions": 2.312, "bonds_to_insulator_cations": 0.188, "bonds_along_the_face": 0.0, "share_with_under_four_bonds": 0.0}, "largest_force_left_ev_angstrom": 0.187, "quench_ps": 13.8, "structure_from_learned_potential": {"lattice_angstrom": [[12.012, 0.0, 0.0], [0.0, 12.012, 0.0], [0.0, 0.0, 32.367]], "sites_fractional": [["In", 0.0052, 0.032, 0.4839], ["In", 0.2517, 0.2378, 0.4615], ["In", 0.0474, 0.5238, 0.4552], ["In", 0.2495, 0.7647, 0.4548], ["In", 0.497, 0.9641, 0.4714], ["In", 0.7491, 0.2661, 0.4607], ["In", 0.5461, 0.5362, 0.4667], ["In", 0.7852, 0.765, 0.4678], ["P", 0.1404, 0.3713, 0.4153], ["As", 0.3926, 0.116, 0.4209], ["P", 0.115, 0.895, 0.4195], ["As", 0.3902, 0.632, 0.4182], ["P", 0.6237, 0.3874, 0.417], ["As", 0.8869, 0.1314, 0.4215], ["P", 0.636, 0.8694, 0.4221], ["As", 0.8903, 0.6316, 0.4155], ["In", 0.0057, 0.2511, 0.3708], ["In", 0.2482, 0.0027, 0.3726], ["In", 0.0148, 0.7624, 0.3702], ["In", 0.2581, 0.5078, 0.3707], ["In", 0.5065, 0.253, 0.372], ["In", 0.7524, 0.0059, 0.3742], ["In", 0.5119, 0.7561, 0.3706], ["In", 0.7513, 0.5054, 0.371], ["P", 0.125, 0.125, 0.3247], ["As", 0.375, 0.375, 0.3247], ["P", 0.125, 0.625, 0.3247], ["As", 0.375, 0.875, 0.3247], ["P", 0.625, 0.125, 0.3247], ["As", 0.875, 0.375, 0.3247], ["P", 0.625, 0.625, 0.3247], ["As", 0.875, 0.875, 0.3247], ["In", 0.004, 0.0, 0.2783], ["In", 0.246, 0.25, 0.2783], ["In", 0.004, 0.5, 0.2783], ["In", 0.246, 0.75, 0.2783], ["In", 0.504, 0.0, 0.2783], ["In", 0.746, 0.25, 0.2783], ["In", 0.504, 0.5, 0.2783], ["In", 0.746, 0.75, 0.2783], ["P", 0.125, 0.375, 0.2319], ["As", 0.375, 0.125, 0.2319], ["P", 0.125, 0.875, 0.2319], ["As", 0.375, 0.625, 0.2319], ["P", 0.625, 0.375, 0.2319], ["As", 0.875, 0.125, 0.2319], ["P", 0.625, 0.875, 0.2319], ["As", 0.875, 0.625, 0.2319], ["In", 0.004, 0.25, 0.1856], ["In", 0.246, 0.0, 0.1856], ["In", 0.004, 0.75, 0.1856], ["In", 0.246, 0.5, 0.1856], ["In", 0.504, 0.25, 0.1856], ["In", 0.746, 0.0, 0.1856], ["In", 0.504, 0.75, 0.1856], ["In", 0.746, 0.5, 0.1856], ["P", 0.125, 0.125, 0.1392], ["As", 0.375, 0.375, 0.1392], ["P", 0.125, 0.625, 0.1392], ["As", 0.375, 0.875, 0.1392], ["P", 0.625, 0.125, 0.1392], ["As", 0.875, 0.375, 0.1392], ["P", 0.625, 0.625, 0.1392], ["As", 0.875, 0.875, 0.1392], ["In", 0.0038, 0.9978, 0.0913], ["In", 0.2538, 0.2455, 0.0919], ["In", 0.0054, 0.4956, 0.0913], ["In", 0.245, 0.7532, 0.0933], ["In", 0.5033, 0.0004, 0.0932], ["In", 0.7469, 0.2495, 0.0913], ["In", 0.5022, 0.4994, 0.0946], ["In", 0.7522, 0.7441, 0.0924], ["P", 0.1331, 0.373, 0.0443], ["As", 0.3957, 0.1345, 0.0458], ["P", 0.1249, 0.8701, 0.0427], ["As", 0.3792, 0.6301, 0.0476], ["P", 0.613, 0.3706, 0.0483], ["As", 0.8799, 0.1228, 0.0397], ["P", 0.6287, 0.8718, 0.0468], ["As", 0.867, 0.6118, 0.043], ["In", 0.0322, 0.2356, 0.9959], ["In", 0.2451, 0.0203, 0.0072], ["In", 0.026, 0.7101, 0.0013], ["In", 0.2467, 0.5163, 0.0012], ["In", 0.5391, 0.2428, 0.9866], ["In", 0.7383, 0.9942, 0.9973], ["In", 0.5229, 0.737, 0.0013], ["In", 0.7157, 0.4915, 0.9966], ["O", 0.6957, 0.5185, 0.6921], ["O", 0.8829, 0.7288, 0.6079], ["O", 0.0356, 0.5287, 0.5984], ["O", 0.8554, 0.9166, 0.4967], ["Hf", 0.0082, 0.1708, 0.8872], ["Hf", 0.2782, 0.8821, 0.7134], ["O", 0.1707, 0.1528, 0.9724], ["O", 0.6623, 0.1528, 0.4962], ["Hf", 0.7696, 0.2019, 0.8329], ["O", 0.6934, 0.6122, 0.4894], ["O", 0.8879, 0.7002, 0.5204], ["O", 0.2931, 0.4772, 0.8618], ["O", 0.8465, 0.7102, 0.7786], ["O", 0.2486, 0.7132, 0.7197], ["O", 0.6223, 0.1051, 0.8461], ["Hf", 0.3884, 0.4198, 0.5495], ["O", 0.5832, 0.1321, 0.6861], ["O", 0.418, 0.533, 0.7214], ["Hf", 0.2924, 0.172, 0.9241], ["O", 0.4713, 0.4353, 0.6038], ["O", 0.7353, 0.9076, 0.9386], ["O", 0.3683, 0.0976, 0.5437], ["La", 0.421, 0.9901, 0.63], ["Hf", 0.0532, 0.8704, 0.912], ["O", 0.0949, 0.7965, 0.6626], ["La", 0.1582, 0.2308, 0.7949], ["O", 0.2856, 0.8816, 0.5817], ["Hf", 0.3405, 0.6327, 0.676], ["O", 0.3087, 0.4217, 0.6639], ["O", 0.8212, 0.4935, 0.9394], ["Hf", 0.9429, 0.2988, 0.6951], ["O", 0.302, 0.3008, 0.5994], ["O", 0.2256, 0.249, 0.7265], ["O", 0.532, 0.4283, 0.7974], ["O", 0.674, 0.5776, 0.7751], ["O", 0.5054, 0.9869, 0.8945], ["O", 0.8035, 0.1376, 0.8928], ["O", 0.3491, 0.624, 0.8004], ["O", 0.0607, 0.1017, 0.8338], ["O", 0.028, 0.5627, 0.7806], ["O", 0.1939, 0.5146, 0.7419], ["O", 0.5753, 0.9904, 0.5288], ["Hf", 0.1814, 0.124, 0.6878], ["O", 0.3429, 0.0294, 0.9535], ["Hf", 0.5583, 0.7837, 0.6886], ["O", 0.0878, 0.741, 0.5789], ["O", 0.8179, 0.3792, 0.5011], ["O", 0.7518, 0.3397, 0.7967], ["O", 0.5875, 0.8962, 0.6456], ["O", 0.6764, 0.6104, 0.8718], ["O", 0.7057, 0.8697, 0.8383], ["O", 0.452, 0.3055, 0.7142], ["Hf", 0.7159, 0.0873, 0.7221], ["O", 0.787, 0.0851, 0.7874], ["O", 0.6755, 0.9287, 0.7399], ["Hf", 0.4354, 0.08, 0.8415], ["O", 0.4886, 0.9426, 0.8085], ["O", 0.5471, 0.7018, 0.8196], ["O", 0.7825, 0.9106, 0.5709], ["Hf", 0.6643, 0.0319, 0.9072], ["O", 0.4967, 0.3058, 0.5277], ["O", 0.2034, 0.8557, 0.9317], ["O", 0.094, 0.3955, 0.8229], ["O", 0.4458, 0.7809, 0.9466], ["O", 0.4861, 0.7455, 0.7442], ["O", 0.3487, 0.1599, 0.6675], ["Hf", 0.9838, 0.6902, 0.8223], ["Hf", 0.9333, 0.8373, 0.5544], ["O", 0.0865, 0.307, 0.5831], ["O", 0.1583, 0.2502, 0.895], ["Hf", 0.4443, 0.1359, 0.7304], ["O", 0.5078, 0.6467, 0.657], ["O", 0.3732, 0.8012, 0.6675], ["O", 0.9177, 0.2782, 0.8473], ["Hf", 0.5345, 0.1581, 0.5454], ["Hf", 0.1988, 0.5228, 0.808], ["O", 0.3599, 0.7838, 0.8673], ["O", 0.2888, 0.8685, 0.7768], ["O", 0.3978, 0.2656, 0.9523], ["Hf", 0.3079, 0.3955, 0.726], ["O", 0.0701, 0.7684, 0.7722], ["La", 0.6385, 0.5211, 0.6253], ["Hf", 0.6745, 0.4636, 0.8377], ["Hf", 0.93, 0.4096, 0.7944], ["O", 0.9973, 0.5006, 0.5175], ["O", 0.8653, 0.4545, 0.7371], ["O", 0.5858, 0.133, 0.7635], ["O", 0.5227, 0.458, 0.8748], ["O", 0.7191, 0.7358, 0.6911], ["O", 0.029, 0.1663, 0.6772], ["O", 0.7832, 0.2398, 0.7134], ["Hf", 0.6523, 0.9777, 0.7981], ["O", 0.3972, 0.2296, 0.8687], ["O", 0.1564, 0.6409, 0.4873], ["O", 0.7039, 0.3318, 0.8734], ["Hf", 0.1651, 0.4296, 0.624], ["Hf", 0.7567, 0.0361, 0.5306], ["O", 0.5147, 0.1743, 0.6081], ["O", 0.058, 0.3955, 0.6685], ["O", 0.9967, 0.2853, 0.7557], ["Hf", 0.1152, 0.5962, 0.5464], ["La", 0.1307, 0.9417, 0.8038], ["O", 0.2409, 0.5109, 0.5689], ["O", 0.1728, 0.0644, 0.5855], ["Hf", 0.6928, 0.1938, 0.6377], ["O", 0.3657, 0.1382, 0.7877], ["O", 0.4146, 0.9779, 0.7116], ["La", 0.7815, 0.6959, 0.9264], ["O", 0.4516, 0.5393, 0.5177], ["Hf", 0.4991, 0.5923, 0.7714], ["O", 0.0541, 0.8295, 0.8527], ["Hf", 0.8023, 0.336, 0.9231], ["La", 0.6508, 0.3684, 0.731], ["Hf", 0.8004, 0.6123, 0.7263], ["O", 0.8355, 0.2864, 0.6357], ["O", 0.3053, 0.3825, 0.7907], ["O", 0.0142, 0.0262, 0.9164], ["O", 0.8997, 0.1259, 0.5272], ["O", 0.9794, 0.9315, 0.6049], ["La", 0.1375, 0.4722, 0.9076], ["O", 0.9524, 0.6385, 0.6941], ["La", 0.4395, 0.6122, 0.9036], ["Hf", 0.0167, 0.6655, 0.6347], ["O", 0.9569, 0.7765, 0.9475], ["Hf", 0.4126, 0.3765, 0.8415], ["O", 0.163, 0.1215, 0.5017], ["O", 0.8416, 0.5198, 0.8297], ["O", 0.2689, 0.3234, 0.5163], ["O", 0.6228, 0.6226, 0.9685], ["Hf", 0.4069, 0.7931, 0.8092], ["O", 0.9594, 0.2818, 0.938], ["O", 0.3053, 0.5154, 0.9411], ["O", 0.1718, 0.0189, 0.7352], ["Hf", 0.2489, 0.9732, 0.5328], ["O", 0.8615, 0.7267, 0.8626], ["O", 0.6294, 0.1018, 0.9615], ["O", 0.7086, 0.1519, 0.5766], ["O", 0.2272, 0.975, 0.6602], ["Hf", 0.2065, 0.2125, 0.5603], ["O", 0.1037, 0.5797, 0.9712], ["O", 0.1083, 0.6057, 0.854], ["Hf", 0.3616, 0.8984, 0.9148], ["Hf", 0.1369, 0.8991, 0.6143], ["O", 0.2983, 0.0289, 0.8711], ["O", 0.6884, 0.323, 0.9645], ["Hf", 0.8221, 0.538, 0.521], ["O", 0.3396, 0.8907, 0.4891], ["O", 0.7805, 0.4877, 0.575], ["Hf", 0.7253, 0.7089, 0.8233], ["La", 0.8952, 0.2998, 0.5676], ["O", 0.607, 0.3372, 0.6536], ["O", 0.0818, 0.9133, 0.5258], ["Hf", 0.4371, 0.3013, 0.6438], ["Hf", 0.0937, 0.6505, 0.7295], ["O", 0.1875, 0.5948, 0.6513], ["La", 0.7946, 0.8808, 0.6418], ["O", 0.7769, 0.0618, 0.6643]]}, "structure_after_r2scan": {"lattice_angstrom": [[12.012, 0.0, 0.0], [0.0, 12.012, 0.0], [0.0, 0.0, 32.367]], "sites_fractional": [["In", 0.9947, 0.0392, 0.4837], ["In", 0.2468, 0.2417, 0.4618], ["In", 0.0391, 0.5252, 0.457], ["In", 0.2431, 0.7641, 0.4555], ["In", 0.4885, 0.9662, 0.4719], ["In", 0.7424, 0.27, 0.4611], ["In", 0.5364, 0.5366, 0.4686], ["In", 0.7768, 0.7659, 0.4677], ["P", 0.1341, 0.3746, 0.4156], ["As", 0.3878, 0.1181, 0.4216], ["P", 0.1108, 0.8949, 0.4193], ["As", 0.3844, 0.6319, 0.419], ["P", 0.6174, 0.3907, 0.4173], ["As", 0.8809, 0.1355, 0.4214], ["P", 0.6293, 0.8714, 0.4222], ["As", 0.8857, 0.6332, 0.4158], ["In", 0.0045, 0.251, 0.3708], ["In", 0.2464, 0.0013, 0.3731], ["In", 0.0136, 0.7607, 0.3704], ["In", 0.2556, 0.5067, 0.3711], ["In", 0.5048, 0.2518, 0.3725], ["In", 0.7502, 0.0047, 0.3747], ["In", 0.509, 0.7538, 0.3712], ["In", 0.7498, 0.5046, 0.3716], ["P", 0.125, 0.125, 0.3247], ["As", 0.375, 0.375, 0.3247], ["P", 0.125, 0.625, 0.3247], ["As", 0.375, 0.875, 0.3247], ["P", 0.625, 0.125, 0.3247], ["As", 0.875, 0.375, 0.3247], ["P", 0.625, 0.625, 0.3247], ["As", 0.875, 0.875, 0.3247], ["In", 0.004, 0.0, 0.2783], ["In", 0.246, 0.25, 0.2783], ["In", 0.004, 0.5, 0.2783], ["In", 0.246, 0.75, 0.2783], ["In", 0.504, 0.0, 0.2783], ["In", 0.746, 0.25, 0.2783], ["In", 0.504, 0.5, 0.2783], ["In", 0.746, 0.75, 0.2783], ["P", 0.125, 0.375, 0.2319], ["As", 0.375, 0.125, 0.2319], ["P", 0.125, 0.875, 0.2319], ["As", 0.375, 0.625, 0.2319], ["P", 0.625, 0.375, 0.2319], ["As", 0.875, 0.125, 0.2319], ["P", 0.625, 0.875, 0.2319], ["As", 0.875, 0.625, 0.2319], ["In", 0.004, 0.25, 0.1856], ["In", 0.246, 0.0, 0.1856], ["In", 0.004, 0.75, 0.1856], ["In", 0.246, 0.5, 0.1856], ["In", 0.504, 0.25, 0.1856], ["In", 0.746, 0.0, 0.1856], ["In", 0.504, 0.75, 0.1856], ["In", 0.746, 0.5, 0.1856], ["P", 0.125, 0.125, 0.1392], ["As", 0.375, 0.375, 0.1392], ["P", 0.125, 0.625, 0.1392], ["As", 0.375, 0.875, 0.1392], ["P", 0.625, 0.125, 0.1392], ["As", 0.875, 0.375, 0.1392], ["P", 0.625, 0.625, 0.1392], ["As", 0.875, 0.875, 0.1392], ["In", 0.9995, 0.999, 0.0906], ["In", 0.2495, 0.2495, 0.0917], ["In", 0.0008, 0.4984, 0.0902], ["In", 0.2428, 0.7536, 0.0933], ["In", 0.504, 0.9998, 0.0935], ["In", 0.7449, 0.25, 0.0905], ["In", 0.5031, 0.4988, 0.0945], ["In", 0.7525, 0.743, 0.0917], ["P", 0.1222, 0.3674, 0.0435], ["As", 0.39, 0.1314, 0.0469], ["P", 0.1165, 0.8647, 0.0431], ["As", 0.3726, 0.6251, 0.0485], ["P", 0.6017, 0.361, 0.0483], ["As", 0.8668, 0.1153, 0.0386], ["P", 0.624, 0.8688, 0.0467], ["As", 0.8569, 0.6064, 0.041], ["In", 0.0141, 0.2292, 0.9948], ["In", 0.2346, 0.0168, 0.0103], ["In", 0.0162, 0.7074, 0.9994], ["In", 0.238, 0.5104, 0.0025], ["In", 0.5206, 0.2192, 0.9839], ["In", 0.7269, 0.9853, 0.9933], ["In", 0.5114, 0.7364, 0.0021], ["In", 0.6932, 0.4841, 0.9951], ["O", 0.674, 0.5291, 0.6941], ["O", 0.87, 0.7349, 0.6069], ["O", 0.0234, 0.5381, 0.5994], ["O", 0.8469, 0.9217, 0.4957], ["Hf", 0.9855, 0.1603, 0.8856], ["Hf", 0.2543, 0.8918, 0.7145], ["O", 0.1526, 0.1422, 0.9751], ["O", 0.6512, 0.1574, 0.4954], ["Hf", 0.7489, 0.1993, 0.8301], ["O", 0.6847, 0.613, 0.4893], ["O", 0.8769, 0.7033, 0.52], ["O", 0.2807, 0.4807, 0.8625], ["O", 0.8241, 0.7155, 0.779], ["O", 0.2258, 0.7242, 0.7221], ["O", 0.5985, 0.1076, 0.8447], ["Hf", 0.3752, 0.4245, 0.5509], ["O", 0.5655, 0.1377, 0.6865], ["O", 0.4085, 0.5295, 0.7202], ["Hf", 0.268, 0.1632, 0.9256], ["O", 0.4499, 0.4452, 0.6071], ["O", 0.7227, 0.8906, 0.9369], ["O", 0.36, 0.1002, 0.5406], ["La", 0.4033, 0.9926, 0.6297], ["Hf", 0.0359, 0.8638, 0.9075], ["O", 0.0756, 0.8062, 0.6611], ["La", 0.1535, 0.2216, 0.7974], ["O", 0.2725, 0.8886, 0.5803], ["Hf", 0.3366, 0.6566, 0.6807], ["O", 0.2792, 0.395, 0.6648], ["O", 0.7968, 0.4837, 0.9388], ["Hf", 0.9237, 0.3055, 0.6949], ["O", 0.3041, 0.2926, 0.5953], ["O", 0.2302, 0.2383, 0.7297], ["O", 0.517, 0.4342, 0.7965], ["O", 0.6591, 0.5805, 0.7781], ["O", 0.4907, 0.9808, 0.8943], ["O", 0.7873, 0.1294, 0.8885], ["O", 0.3443, 0.6248, 0.8022], ["O", 0.0504, 0.0884, 0.8343], ["O", 0.0119, 0.5493, 0.7792], ["O", 0.1873, 0.5143, 0.7437], ["O", 0.567, 0.9941, 0.5285], ["Hf", 0.1675, 0.1329, 0.6867], ["O", 0.3279, 0.0209, 0.957], ["Hf", 0.5562, 0.8018, 0.6921], ["O", 0.0763, 0.7473, 0.5785], ["O", 0.8082, 0.3815, 0.5029], ["O", 0.7361, 0.3406, 0.7953], ["O", 0.574, 0.9049, 0.646], ["O", 0.6478, 0.6229, 0.8666], ["O", 0.6832, 0.891, 0.844], ["O", 0.4416, 0.3087, 0.714], ["Hf", 0.6949, 0.0872, 0.7222], ["O", 0.7619, 0.0756, 0.7857], ["O", 0.6384, 0.9228, 0.7383], ["Hf", 0.4174, 0.0875, 0.8451], ["O", 0.4538, 0.9505, 0.8092], ["O", 0.5374, 0.7453, 0.8036], ["O", 0.7695, 0.9122, 0.5688], ["Hf", 0.6539, 0.0104, 0.9007], ["O", 0.4872, 0.3129, 0.5289], ["O", 0.1855, 0.8505, 0.9273], ["O", 0.0821, 0.388, 0.8239], ["O", 0.4275, 0.7796, 0.9491], ["O", 0.4418, 0.7388, 0.7341], ["O", 0.3363, 0.16, 0.6665], ["Hf", 0.9601, 0.6744, 0.8218], ["Hf", 0.9227, 0.8423, 0.5525], ["O", 0.077, 0.3124, 0.5864], ["O", 0.1334, 0.243, 0.8976], ["Hf", 0.4202, 0.1427, 0.7317], ["O", 0.4982, 0.6667, 0.6577], ["O", 0.3447, 0.8178, 0.6657], ["O", 0.9034, 0.2638, 0.8414], ["Hf", 0.5225, 0.1627, 0.5447], ["Hf", 0.1811, 0.516, 0.8088], ["O", 0.3542, 0.7807, 0.8679], ["O", 0.2481, 0.8766, 0.78], ["O", 0.3755, 0.2553, 0.9538], ["Hf", 0.2985, 0.3959, 0.7263], ["O", 0.0418, 0.7502, 0.7698], ["La", 0.6173, 0.5289, 0.6261], ["Hf", 0.6625, 0.4689, 0.8357], ["Hf", 0.9173, 0.4, 0.7936], ["O", 0.9874, 0.5048, 0.519], ["O", 0.8467, 0.4522, 0.736], ["O", 0.5648, 0.1295, 0.7636], ["O", 0.5135, 0.4591, 0.8745], ["O", 0.7118, 0.7447, 0.6923], ["O", 0.0185, 0.181, 0.6745], ["O", 0.7663, 0.2368, 0.7144], ["Hf", 0.6152, 0.9767, 0.7969], ["O", 0.376, 0.238, 0.8699], ["O", 0.1492, 0.642, 0.4884], ["O", 0.6922, 0.3313, 0.8709], ["Hf", 0.1453, 0.4372, 0.6271], ["Hf", 0.7453, 0.041, 0.5299], ["O", 0.5058, 0.1751, 0.6077], ["O", 0.0321, 0.4124, 0.6705], ["O", 0.9877, 0.2845, 0.7542], ["Hf", 0.1056, 0.6008, 0.5479], ["La", 0.0604, 0.9342, 0.7916], ["O", 0.228, 0.5135, 0.5721], ["O", 0.1624, 0.0702, 0.5837], ["Hf", 0.6767, 0.1955, 0.638], ["O", 0.3529, 0.1477, 0.791], ["O", 0.3918, 0.9836, 0.7154], ["La", 0.7682, 0.688, 0.9252], ["O", 0.442, 0.5448, 0.5198], ["Hf", 0.4848, 0.6007, 0.7696], ["O", 0.0316, 0.822, 0.8483], ["Hf", 0.777, 0.325, 0.9231], ["La", 0.6343, 0.3714, 0.7304], ["Hf", 0.7871, 0.6144, 0.7267], ["O", 0.8201, 0.2887, 0.6369], ["O", 0.2911, 0.3819, 0.7915], ["O", 0.9913, 0.0178, 0.9159], ["O", 0.8886, 0.1321, 0.5268], ["O", 0.966, 0.9398, 0.6023], ["La", 0.127, 0.468, 0.9085], ["O", 0.9349, 0.6399, 0.6934], ["La", 0.4271, 0.6086, 0.9065], ["Hf", 0.0005, 0.6743, 0.6351], ["O", 0.9472, 0.7658, 0.9444], ["Hf", 0.4, 0.3808, 0.8414], ["O", 0.1535, 0.1273, 0.5007], ["O", 0.8363, 0.5168, 0.8313], ["O", 0.2552, 0.3326, 0.5157], ["O", 0.6041, 0.6187, 0.9674], ["Hf", 0.3731, 0.7993, 0.8086], ["O", 0.9332, 0.2687, 0.9378], ["O", 0.2966, 0.5092, 0.9428], ["O", 0.1444, 0.0254, 0.7332], ["Hf", 0.2387, 0.9792, 0.531], ["O", 0.839, 0.7296, 0.8616], ["O", 0.6206, 0.0865, 0.957], ["O", 0.7002, 0.155, 0.5766], ["O", 0.2067, 0.9841, 0.6597], ["Hf", 0.194, 0.2196, 0.5599], ["O", 0.0948, 0.5734, 0.9721], ["O", 0.0881, 0.5982, 0.8544], ["Hf", 0.3463, 0.8957, 0.9159], ["Hf", 0.1235, 0.9063, 0.6128], ["O", 0.2855, 0.038, 0.878], ["O", 0.6602, 0.3133, 0.9629], ["Hf", 0.811, 0.5406, 0.5223], ["O", 0.3313, 0.8922, 0.4888], ["O", 0.7644, 0.4939, 0.576], ["Hf", 0.7023, 0.7275, 0.8225], ["La", 0.8817, 0.3009, 0.5692], ["O", 0.5941, 0.3407, 0.6526], ["O", 0.0713, 0.9186, 0.5244], ["Hf", 0.4235, 0.3002, 0.6433], ["Hf", 0.0822, 0.6378, 0.7268], ["O", 0.1755, 0.5976, 0.6588], ["La", 0.7842, 0.8872, 0.6391], ["O", 0.7603, 0.0626, 0.6651]]}, "definitions": "The barrier for holes is the channel's valence edge less the insulator's, and that for electrons is the insulator's conduction edge less the channel's. By our own rule, the glass's valence edge passes over one filled level for every 20 anions, which in oxides usually puts it 0.2 to 0.7 eV under the highest, and with nitrogen can put it further. Its conduction edge passes over up to as many empty levels that are spread over fewer than ten atoms.", "run_times": ["r²SCAN and HSE06 on the channel's crystal in our DFT code (8 atoms): 118 s on 16 vCPUs (AMD EPYC).", "melt, quench and vibrations of the glass with PET-MAD, 6 runs (87 atoms): 775 to 842 s each on 4 vCPUs (Intel Xeon).", "r²SCAN relaxation of the glass in our DFT code, 6 runs (87 atoms): 113 to 552 s each on 16 vCPUs (AMD EPYC, Intel Xeon).", "levels of the glass in our DFT code, once with HSE06 and twice with dielectric-dependent PBE0, 6 runs (87 atoms): 281 to 565 s each on 16 vCPUs (AMD EPYC).", "melt and quench of the insulator on the channel with PET-MAD, 10 runs (245 atoms): 1,143 to 1,489 s each on 16 vCPUs (AMD EPYC).", "r²SCAN relaxation of the stack in our DFT code, 10 runs (245 atoms): 342 to 859 s each on 16 vCPUs (AMD EPYC, Intel Xeon)."]}